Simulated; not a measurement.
{"what": "Modifying a surface, as before an etch: added I, on bare Al(110)", "coverage": "4 I atoms in the cell, which is 4.4 per nm², or 1/2 for each (1×1) cell of the unreconstructed face", "series": "The coverage changes, through 1, 2, 4, 6, 8 and 12 in the cell.", "method": "Plane-wave PAW DFT in our DFT code, with a smooth cutoff centred on 570 eV, a shifted 3×4 mesh, a dipole correction, and Gaussian smearing of 0.2 eV, extrapolated to zero. Slabs and gases were relaxed in r²SCAN+rVV10. RPBE and rev-vdW-DF2 are single points on the r²SCAN+rVV10 structures and lattice, and of those only rev-vdW-DF2 has dispersion. The cell keeps the untreated lattice, so a modified layer can be strained. Energies have no zero-point, thermal or spin–orbit terms, and none is a barrier. Each slab's energy had a search for lower electronic states, spin-polarised ones included. Each gas is the lowest of a few shapes, in each functional's own lowest spin, which needn't be the measured ground state.", "starting_surface": "Al₆₄, over 90.0 Å². The slab was cut from the bulk crystal, with 8 atomic layers. The lowest 3 are held at the bulk's places.", "search": "Basin hopping with short anneals, on the learned potentials PET-MAD-XS and PET-MAD-S (1.6), which have no spin, tried 7,497 structures, with the added atoms on the surface, in its bonds and beneath it. The lowest structures with other added elements were also tried here, first on a learned potential. The surface's own atoms could move, but none was added or lost. A structure didn't count if a molecule had come off, if two like added atoms had bonded, if one lay among the held atoms, or if it stood over 6 Å above the starting top. DFT calculated 17 of them and relaxed 6, with PET-MAD-S choosing the optimiser's steps. DFT ranked them without spin, apart from the few that had a search for lower states. The lowest in this cell needn't be the real surface's form, nor one that it can reach.", "known_errors": "This kind's check against measurements passed for structures, and missed for energies and levels. In r²SCAN+rVV10, 25 bond lengths of adatoms on metals, Si and Ge were off by a mean 1.3% (0.03 Å), and the commonest site was right in all 30 layers, though for I on Ni(100) the lowest structure was a rebuilt one, and not the measured overlayer. It overbound H, O, Cl and I on metals by a mean 12% of the bond to the free atom (0.41 eV in 14 cases, against a mark of 8%), and by 28% in the four with a halogen. On those 14, rev-vdW-DF2 erred by 12% and RPBE by 5%. They take the lowest calculated coverage, which can be below the measured one. In r²SCAN+rVV10, eight changes of a work function, ionisation energy or electron affinity were off by a mean 38% (0.51 eV, against a mark of 25%), and 11 of 12 measured signs were right. The largest error was 87% (2.6 eV), for O on diamond, where the search found a rebuilt layer that the real surface needn't have. Against nine measured enthalpies of reactions among main-group gases, the bare electronic energies were off by a mean 2% (0.16 eV) in r²SCAN+rVV10, 8% in RPBE, 5% in rev-vdW-DF2 and 2% in HSE06. Against four of tungsten's fluorides, which also lack spin–orbit coupling, r²SCAN+rVV10 overbound by a mean 7% (0.9 eV). Removal energies haven't been checked against measurements, and aren't etch rates. They can jump by several eV between coverages, with how well the hole heals. Of about 1,600 whose remaining atoms another calculation also reached, a fifth were over 10% lower with the rest in its lowest known form. RPBE's removal energies can be far below the others'. In one test each on Si, TiN and HfO₂, relaxing the slabs in RPBE at its own volume raised them by 1, 5 and 19% (up to 0.65 eV), which closed under a fifth of that difference. A second search, twice as hard and from another seed, ended over 0.05 eV a cell above or below the first in 3 of 78 plain overlayers, and in 33 of 76 rebuilt layers. Those 33 differed by a median 3% of the mean reaction energy (0.04 eV), and four by over 10%. On the same structures and one k-point, VASP differed from our DFT code by a mean 0.7% in both 173 reaction energies (0.01 eV) and 100 removal energies (0.03 eV).", "lowest_structure_in_r²SCAN+rVV10": "The added atoms lie on the surface, and break none of its back bonds.", "reaction_energies_eV (negative is downhill)": [{"reaction": "1/2 I₂(g) → I(surface)", "mean_from_the_starting_surface": {"r²SCAN+rVV10": -1.75, "RPBE": -1.27, "rev-vdW-DF2": -1.61}, "methods_on_its_sign": "they agree", "mean_from_2_to_4_in_the_cell": {"r²SCAN+rVV10": -1.73, "RPBE": -1.24, "rev-vdW-DF2": -1.61}}, {"reaction": "I(g) → I(surface)", "mean_from_the_starting_surface": {"r²SCAN+rVV10": -2.8, "RPBE": -2.26, "rev-vdW-DF2": -2.73}, "methods_on_its_sign": "they agree"}, {"reaction": "HI(g) → I(surface) + 1/2 H₂(g)", "mean_from_the_starting_surface": {"r²SCAN+rVV10": -1.7, "RPBE": -1.23, "rev-vdW-DF2": -1.6}, "methods_on_its_sign": "they agree"}], "taking_off_an_atom": {"about": "The energy to take one atom of the surface into the gas, alone or with ligands from within 5 Å. PET-MAD-S ranked up to 12 unlike atoms that have enough within that reach, mostly with only their own and the nearest others, and DFT relaxed what the easiest of those left behind. That had no further search, so each value is an upper bound on its reaction's energy in this cell. A lone atom was taken from a modified site. Bonds and moves are net changes, since a like atom can drop into the hole. Only these products were tried.", "from_this_surface": [{"leaves_as": "Al(g)", "its_unpaired_electrons_in_r²SCAN+rVV10": 1, "energy_eV": {"r²SCAN+rVV10": 4.0, "RPBE": 3.35, "rev-vdW-DF2": 3.57}, "methods_on_the_sign": "they agree", "bonds_cut": {"Al–Al": 7, "Al–I": 1}, "atoms_tried": 1, "largest_move_of_the_rest_Å": 0.38}, {"leaves_as": "AlI(g)", "its_unpaired_electrons_in_r²SCAN+rVV10": 0, "energy_eV": {"r²SCAN+rVV10": 2.91, "RPBE": 1.81, "rev-vdW-DF2": 2.37}, "methods_on_the_sign": "they agree", "bonds_cut": {"Al–Al": 7, "Al–I": 1}, "its_ligands": "It had 1 of its 1 ligand already.", "atoms_tried": 2, "largest_move_of_the_rest_Å": 0.11}, {"leaves_as": "AlI₃(g)", "its_unpaired_electrons_in_r²SCAN+rVV10": 0, "energy_eV": {"r²SCAN+rVV10": 2.48, "RPBE": 1.11, "rev-vdW-DF2": 2.25}, "methods_on_the_sign": "they agree", "bonds_cut": {"Al–Al": 7, "Al–I": 5}, "its_ligands": "It had 1 of its 3 ligands, and took 2 from other atoms.", "atoms_tried": 1, "largest_move_of_the_rest_Å": 0.15}], "from_the_starting_surface": [{"leaves_as": "Al(g)", "its_unpaired_electrons_in_r²SCAN+rVV10": 1, "energy_eV": {"r²SCAN+rVV10": 3.92, "RPBE": 3.27, "rev-vdW-DF2": 3.48}, "methods_on_the_sign": "they agree", "bonds_cut": {"Al–Al": 7}, "atoms_tried": 3, "largest_move_of_the_rest_Å": 0.09}]}, "the_modified_layer": {"about": "All in r²SCAN+rVV10, as means over each group. For the surface's own atoms, two numbers are the values before and after the modification. Bonds are judged by distance. A back bond joins two of the starting surface's atoms, other than H and terminal groups, and counts as broken once it's 25% longer or another atom has gone into it. ICOHP (more negative for a stronger covalent bond, and not a bond energy) and the bond order ICOBI come from our DFT code's own, still provisional projection, and compare only between bonds of the same elements. Bader's charges are left out where their basins are in doubt. Löwdin's depend on the projection, and show only trends.", "added_atoms": [{"atoms": "4 I, bonded to 2 Al", "height_over_those_Å": 2.37, "Bader_charge_e": -0.74, "Löwdin_charge_e": -0.02, "I–Al": {"length_Å": 2.788, "ICOHP_eV": -3.07, "ICOBI": 0.53}}], "lowest_and_highest_added_atom_over_the_starting_top_Å": [2.37, 2.37], "mean_distance_to_the_nearest_like_added_atom_Å": {"I": 4.81}, "the_surface's_atoms": [{"atoms": "8 Al, bonded to 1 I of the added atoms", "rise_Å": 0.0, "Bader_charge_e": [-0.07, 0.27], "change_of_Löwdin_charge_e": 0.06, "back_bonds_an_atom": {"before": 7.0, "kept": 7.0}, "kept_back_bonds": {"to": "Al", "length_Å": [2.789, 2.794], "ICOHP_eV": [-2.21, -2.09], "ICOBI": [0.37, 0.325]}}], "broken_back_bonds_in_the_cell": 0}, "levels_eV": {"work_function_before_and_after": {"r²SCAN+rVV10": [4.18, 4.46], "RPBE": [4.03, 4.32], "rev-vdW-DF2": [4.26, 4.59]}, "its_change": {"r²SCAN+rVV10": 0.28, "RPBE": 0.29, "rev-vdW-DF2": 0.33}}, "other_structures": {"others_that_r²SCAN+rVV10_relaxed_to_within_0.01_to_0.2_eV_a_cell": 3, "some_with_other_sites_or_bonds (which needn't be the next lowest)": [{"r²SCAN+rVV10_energy_above_this_one_eV_a_cell": 0.05, "added_atoms": "2 I bonded to 1 Al; 2 I bonded to 2 Al. Broken bonds of the surface's own: 0."}, {"r²SCAN+rVV10_energy_above_this_one_eV_a_cell": 0.47, "added_atoms": "2 I bonded to 1 Al; 2 I bonded to 2 Al. Broken bonds of the surface's own: 5. New ones: 1."}]}, "structure": {"about": "Relaxed in r²SCAN+rVV10, in Cartesian Å, and without its 40 deepest atoms.", "cell": [[11.281, 0.0, 0.0], [0.0, 7.977, 0.0], [0.0, 0.0, 29.0]], "added": ["I 7.02 0.05 14.19", "I 4.19 3.96 14.19", "I 1.39 0.03 14.18", "I 9.85 3.93 14.18"], "others": ["Al 11.22 0.00 11.82", "Al 8.39 3.98 11.82", "Al 8.51 0.00 11.82", "Al 5.58 7.98 11.82", "Al 5.68 3.98 11.81", "Al 2.76 3.98 11.81", "Al 0.05 3.98 11.81", "Al 2.87 0.00 11.81", "Al 9.86 5.94 10.50", "Al 1.40 6.01 10.50", "Al 7.05 6.01 10.50", "Al 4.22 5.94 10.50", "Al 4.23 2.03 10.49", "Al 1.41 1.96 10.49", "Al 7.05 1.96 10.49", "Al 9.86 2.02 10.48", "Al 8.49 7.97 9.01", "Al 11.24 7.97 9.01", "Al 5.67 3.99 9.01", "Al 8.43 3.99 9.00", "Al 5.61 7.97 9.00", "Al 2.79 3.99 9.00", "Al 0.03 3.99 9.00", "Al 2.85 7.97 9.00"]}, "run_times": ["r²SCAN+rVV10 relaxation of the starting surface in our DFT code, with other functionals' single points (64 atoms): 290 s on 16 vCPUs (AMD EPYC).", "r²SCAN+rVV10 relaxations of a gas in our DFT code, with other functionals' single points, 7 runs (1 to 4 atoms): 29 to 1,029 s each on 8 vCPUs (AMD EPYC, Intel Xeon).", "relaxations with the treatment undone, on the learned potential PET-MAD-S (1.6): 26 s on 32 vCPUs (AMD EPYC 9755).", "r²SCAN+rVV10 relaxations of the surfaces that products leave behind, in our DFT code, with other functionals' single points, 2 runs (63 to 67 atoms): 539 to 1,330 s each on 32 vCPUs (AMD EPYC, Intel Xeon).", "basin hopping on the learned potentials PET-MAD-XS and PET-MAD-S (1.6), 2 runs (68 atoms): 557 to 840 s each on 16 vCPUs (AMD EPYC, Intel Xeon).", "r²SCAN+rVV10 relaxations of a coverage's candidates in our DFT code, with other functionals' single points, 2 runs (68 atoms): 415 to 3,125 s each on 32 vCPUs (AMD EPYC 9755, Intel Xeon).", "relaxations with a learned potential, and not DFT (68 atoms): 1 s on one shared H100."]}